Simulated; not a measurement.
{"material": "P2₁3 PdGa(100) on Fm-3m TiN(100)", "family": "joints between two conductors", "design": {"substrate": "TiN", "film": "PdGa", "fit": 1}, "method": "One abrupt interface between two stoichiometric slabs in vacuum, at 0 K, with the film strained to the substrate. Indices are on the axes of each space group's standard setting. Each crystal was relaxed beforehand in r²SCAN+rVV10 in VASP. The learned potential PET-MAD ranked its faces and endings, and with D3 chose the arrangement, and but for magnetic metals and some other magnets set the film's thinning and inner displacements and each slab's far face, which DFT holds as they are. r²SCAN+rVV10 in our DFT code (PAW, 480 eV, dipole correction) relaxed up to 6 Å on each side of the interface, and the same atoms of each slab alone, for up to three pairs of endings. The values are those of the pair with the highest work of separation less the cost of its two cuts, which is the potential's less what the bare slabs gain in DFT.", "check_against_measurements": {"summary": "The works were compared with published values for 30 pairs. The 6 pairs of solid elements, whose values rest on estimated surface energies, were 0.27 J/m² off (root mean square), but the 24 of a metal on a carbide, nitride or boride, mostly measured as liquid drops and then raised by 28% (the median by which the solid metals' calculated surface energies exceed their liquids' measured surface tensions), were 1.3 J/m² too high on average, and their differences hardly beat predicting none (1.15 against 1.26 J/m²). The work functions of 41 faces, nearly all of elements, were 0.31 eV off, and 0.11 eV too low on average. Works between other compounds, and the distance, are unchecked. About a fifth of the library was added after this comparison: most of its magnets, ordered alloys and semimetals, every crystal of over 24 atoms, and those with Pr, Nd or a noble gas.", "properties": {"work of separation": {"bar": "missed, with an error in a change of 1.18 J/m², against a bar of 0.45 and 1.44 for predicting no change", "least_change_taken_as_resolved": "1.45 J/m²"}, "contact potential": {"bar": "missed, with an error in a change of 0.41 eV, against a bar of 0.30 and 0.82 for predicting no change", "least_change_taken_as_resolved": "0.45 eV"}}}, "warnings": ["Nothing tests how far the two crystals would react in time, or whether this interface could be grown. Other faces, endings or oxygen contents can give very different values."], "substrate": {"formula": "TiN", "space_group": "Fm-3m", "lattice_lengths_A": [4.233, 4.233, 4.233], "face": "(100)", "cells_in_the_ending": 1, "outer_planes_before_relaxing": "TiN, TiN at 2.1 Å", "on_the_relaxed_bare_face": "each element's outermost atom lies at a depth of 0.0 Å for N and 0.2 Å for Ti", "bare_work_function_eV": 2.86}, "film": {"formula": "PdGa", "space_group": "P2_13", "lattice_lengths_A": [4.889, 4.889, 4.889], "face": "(100)", "cells_in_the_ending": 1, "outer_planes_before_relaxing": "PdGa, PdGa at 1.0 Å, PdGa at 2.5 Å", "on_the_relaxed_bare_face": "each element's outermost atom lies at a depth of 0.0 Å for Ga and 0.0 Å for Pd", "note": "The lattice lengths are the unstrained crystal's, and the bare levels the strained film's.", "bare_work_function_eV": 4.47}, "fit": "2 cells of PdGa(100) on 5 of TiN(100), with [01-1] along [01-3], in 44.8 Å² and 100 atoms; the film is strained by −3.2% and −3.2% in the plane and +3.8% along its normal", "values": {"work_of_separation_J_per_m2": 1.41, "shortest_distance_across_A": 2.2, "contact_potential_eV": 1.61}, "standard_errors": {}, "definitions": {"work_of_separation_J_per_m2": "The energy to part the interface into two relaxed slabs, with the film still strained.", "shortest_distance_across_A": "The shortest distance between an atom of the substrate and one of the film.", "contact_potential_eV": "The film's work function less the substrate's, on the bare faces that join."}, "search": ["the learned potential PET-MAD, with D3's dispersion, relaxed 32 placings, and has a work of separation of 1.54 J/m² for this one", "TiN ends, before relaxing and in one cell of its face, in TiN, TiN at 2.1 Å", "PdGa ends, before relaxing and in one cell of its face, in PdGa, PdGa at 1.0 Å, PdGa at 2.5 Å", "PdGa is chiral, and the search may have laid it in either hand"], "other_endings": [], "bonding": "shortest distance across 2.20 Å (Pd–N, the film's atom first); contacts within 1.17 times their covalent radii and 0.7 Å of both atoms' shortest: Pd–N 2.2 per nm² at 2.20 Å, Ga–N 2.2 per nm² at 2.23 Å, Pd–Ti 4.5 per nm² at 2.64–3.48 Å, Ga–Ti 2.2 per nm² at 2.72 Å", "structure": {"cell_A": [[2.993, 5.986, 0.0], [-5.986, 2.993, 0.0], [0.0, 0.0, 38.4]], "symbols": "Ti N Ti N Ti N Ti N Ti N Ti N Ti N Ti N Ti N Ti N Ti N Ti N Ti N Ti N Ti N Ti N Ti N Ti N Ti N Ti N Ti N Ti N Ti N Ti N Ti N Ti N Ti N Ti N Ti N Ti N Pd Ga Ga Pd Pd Ga Ga Pd Pd Ga Ga Pd Pd Ga Ga Pd Pd Ga Ga Pd Pd Ga Ga Pd Pd Ga Ga Pd Pd Ga Ga Pd Pd Ga Ga Pd Pd Ga Ga Pd", "substrate_atoms": 60, "positions_from_the_learned_potential_A": [[-1.5, 4.49, 7.39], [-2.99, 2.99, 7.2], [-3.0, 2.99, 9.39], [-1.5, 4.49, 9.37], [-1.5, 4.49, 11.47], [-2.99, 2.99, 11.5], [-2.99, 2.99, 13.61], [-1.5, 4.49, 13.57], [-1.49, 4.49, 15.7], [-2.99, 2.99, 15.71], [-3.01, 3.0, 17.73], [-1.5, 4.49, 17.78], [-1.5, 7.48, 7.39], [-2.99, 5.99, 7.2], [-3.0, 5.98, 9.39], [-1.5, 7.48, 9.37], [-1.5, 7.48, 11.47], [-2.99, 5.98, 11.5], [-2.99, 5.99, 13.61], [-1.5, 7.48, 13.57], [-1.5, 7.48, 15.69], [-3.0, 5.98, 15.73], [-2.94, 5.98, 17.78], [-1.49, 7.48, 17.78], [-4.49, 4.49, 7.39], [-5.98, 2.99, 7.2], [2.99, 5.98, 9.39], [-4.49, 4.49, 9.37], [-4.49, 4.49, 11.47], [-2.99, 8.98, 11.5], [2.99, 5.98, 13.62], [-4.49, 4.49, 13.58], [-4.5, 4.49, 15.68], [-2.99, 8.98, 15.74], [-5.97, 3.0, 17.8], [-4.5, 4.48, 17.8], [1.5, 4.49, 7.39], [0.0, 2.99, 7.2], [-0.0, 2.99, 9.39], [1.5, 4.49, 9.37], [1.49, 4.49, 11.47], [-0.0, 2.99, 11.5], [-0.0, 3.0, 13.62], [1.5, 4.49, 13.59], [1.5, 4.49, 15.73], [0.0, 3.0, 15.73], [-0.07, 2.99, 17.79], [1.51, 4.49, 17.86], [-1.5, 1.49, 7.39], [0.0, 5.99, 7.2], [-0.0, 5.98, 9.39], [-1.5, 1.49, 9.37], [-1.5, 1.5, 11.47], [-0.0, 5.98, 11.5], [-0.0, 5.99, 13.61], [-1.49, 1.5, 13.57], [-1.49, 1.49, 15.7], [0.01, 5.99, 15.72], [0.01, 6.0, 17.78], [-1.49, 1.51, 17.79], [-2.16, 8.03, 31.13], [-2.28, 5.5, 31.2], [1.61, 4.21, 30.38], [-4.52, 4.69, 30.18], [-1.99, 4.54, 28.66], [-1.85, 7.12, 28.7], [-4.22, 3.83, 27.74], [-4.05, 6.34, 27.68], [-2.09, 7.96, 26.24], [-2.25, 5.37, 26.16], [1.64, 4.17, 25.23], [-4.53, 4.65, 25.18], [-2.0, 4.52, 23.69], [-1.86, 7.1, 23.65], [-4.26, 3.83, 22.64], [-4.05, 6.32, 22.68], [-2.21, 7.96, 21.17], [-2.3, 5.37, 21.06], [1.55, 4.32, 20.02], [-4.49, 4.67, 20.02], [-0.66, 3.54, 31.13], [-0.78, 1.01, 31.2], [-2.88, 2.71, 30.38], [-0.03, 6.18, 30.18], [2.5, 6.03, 28.66], [-0.36, 2.63, 28.7], [0.27, 5.32, 27.74], [-2.56, 1.85, 27.68], [-0.6, 3.48, 26.24], [-0.75, 0.88, 26.16], [-2.86, 2.69, 25.25], [-0.05, 6.16, 25.2], [2.51, 6.03, 23.71], [-0.34, 2.62, 23.67], [0.29, 5.29, 22.79], [-2.56, 1.85, 22.78], [-0.54, 3.48, 21.19], [-0.73, 0.95, 21.01], [-2.83, 2.75, 20.44], [-0.08, 6.23, 20.43]], "relaxed_positions_A": [[-1.5, 4.49, 7.39], [-2.99, 2.99, 7.2], [-3.0, 2.99, 9.39], [-1.5, 4.49, 9.37], [-1.5, 4.49, 11.47], [-2.99, 2.99, 11.5], [-3.0, 2.99, 13.6], [-1.5, 4.49, 13.57], [-1.5, 4.49, 15.68], [-3.0, 3.0, 15.71], [-3.02, 3.0, 17.76], [-1.51, 4.5, 17.77], [-1.5, 7.48, 7.39], [-2.99, 5.99, 7.2], [-3.0, 5.98, 9.39], [-1.5, 7.48, 9.37], [-1.5, 7.48, 11.47], [-2.99, 5.98, 11.5], [-2.99, 5.99, 13.61], [-1.5, 7.49, 13.56], [-1.49, 7.48, 15.68], [-3.0, 5.99, 15.73], [-2.95, 5.99, 17.75], [-1.51, 7.49, 17.76], [-4.49, 4.49, 7.39], [-5.98, 2.99, 7.2], [2.99, 5.98, 9.39], [-4.49, 4.49, 9.37], [-4.49, 4.49, 11.47], [-2.99, 8.98, 11.5], [2.99, 5.99, 13.61], [-4.49, 4.49, 13.58], [-4.5, 4.49, 15.69], [-3.0, 8.98, 15.74], [-5.98, 3.0, 17.78], [-4.51, 4.49, 17.79], [1.5, 4.49, 7.39], [0.0, 2.99, 7.2], [-0.0, 2.99, 9.39], [1.5, 4.49, 9.37], [1.49, 4.49, 11.47], [-0.0, 2.99, 11.5], [-0.0, 3.0, 13.61], [1.49, 4.49, 13.58], [1.49, 4.5, 15.71], [-0.0, 3.0, 15.74], [-0.06, 3.0, 17.79], [1.5, 4.49, 17.84], [-1.5, 1.49, 7.39], [0.0, 5.99, 7.2], [-0.0, 5.98, 9.39], [-1.5, 1.49, 9.37], [-1.5, 1.5, 11.47], [-0.0, 5.98, 11.5], [0.0, 5.99, 13.6], [-1.5, 1.5, 13.57], [-1.51, 1.51, 15.69], [-0.0, 5.99, 15.74], [-0.01, 6.01, 17.81], [-1.49, 1.5, 17.77], [-2.15, 8.0, 31.15], [-2.28, 5.47, 31.22], [1.61, 4.18, 30.4], [-4.51, 4.66, 30.2], [-1.99, 4.51, 28.69], [-1.85, 7.09, 28.72], [-4.21, 3.8, 27.77], [-4.05, 6.31, 27.7], [-2.09, 7.94, 26.26], [-2.24, 5.34, 26.19], [1.64, 4.15, 25.25], [-4.53, 4.64, 25.19], [-2.01, 4.47, 23.72], [-1.85, 7.05, 23.63], [-4.26, 3.79, 22.7], [-4.03, 6.28, 22.62], [-2.18, 7.97, 21.17], [-2.26, 5.36, 21.03], [1.56, 4.35, 20.07], [-4.48, 4.69, 19.97], [-0.66, 3.51, 31.15], [-0.78, 0.98, 31.22], [-2.88, 2.69, 30.4], [-0.02, 6.16, 30.2], [2.5, 6.01, 28.69], [-0.35, 2.6, 28.72], [0.28, 5.3, 27.77], [-2.55, 1.82, 27.7], [-0.59, 3.45, 26.26], [-0.75, 0.85, 26.19], [-2.86, 2.65, 25.27], [-0.06, 6.13, 25.2], [2.5, 5.97, 23.75], [-0.32, 2.59, 23.68], [0.29, 5.25, 22.82], [-2.52, 1.81, 22.77], [-0.53, 3.48, 21.2], [-0.69, 0.95, 21.05], [-2.83, 2.76, 20.46], [-0.05, 6.24, 20.44]], "largest_force_eV_per_A": 0.02}, "run_times": ["structure search with the learned potential PET-MAD and D3 (100 atoms): 126 s on 16 vCPUs (Intel Xeon).", "r²SCAN+rVV10 relaxation of a slab in our DFT code, 3 runs (40 to 100 atoms): 57 to 274 s each on 16 vCPUs (AMD EPYC).", "r²SCAN+rVV10 single point of a slab in our DFT code, 3 runs (40 to 100 atoms): 38 to 274 s each on 16 vCPUs (AMD EPYC, Intel Xeon)."]}